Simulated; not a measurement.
{"formula": "Sc6As5Te", "space_group": "C2/m", "property": "surface energy and work function", "of": {"face": "(1 3 1)", "termination": "Sc, with Sc4As5Te at 0.13 Å beneath it as cut"}, "method": {"name": "r²SCAN on a slab", "program": "dft", "known_error": "In our r²SCAN tests, work functions were 0.2 eV too low on average and up to 0.7 (37 faces of 16 crystals), and five elements' mean surface energies within 21% of measurement; compounds' are untested."}, "notes": ["The surface stress is rough: in our test on one face of a metal, it went from 0.8 to 1.9 N/m with the mesh and the thickness.", "The cut breaks 10.8 Sc–As (2.68 to 2.79 Å) and 2.2 Sc–Te (2.90 Å) bonds per nm², for the two new faces together.", "The slab is bare and stoichiometric. A learned potential (PET-OMat) chose its cut and starting positions, from which r²SCAN relaxed it. A reconstruction may have been missed, and no other thickness was tried.", "The values leave out spin–orbit coupling."], "values": {"surface_energy_J_per_m2": 0.66, "work_function_eV": 3.85, "tensile_surface_stress_averaged_over_directions_N_per_m": 1.8, "outer_atoms_move_out_from_slab_middle_A": {"Sc": -0.17}}, "structure": {"cell": {"a": 6.796, "b": 11.75, "c": 6.787, "beta": 109.54}, "sites": [["Sc", "4i", 0.2351, 0, 0.7575], ["Sc", "8j", 0.2376, 0.1755, 0.2404], ["As", "2a", 0, 0, 0], ["As", "4g", 0, 0.3384, 0], ["As", "4h", 0, 0.1674, 0.5], ["Te", "2d", 0, 0.5, 0.5]], "relaxed_in": "r²SCAN", "starting_structure": "a calculated one from the Alexandria database", "slab": {"atoms": 48, "thickness_A": 11.1, "surface_cell": {"a": 8.76, "b": 11.1, "gamma": 71.6}}}, "ground_state": {"method": "r²SCAN", "program": "dft", "energy_above_hull_meV_per_atom": 14, "magnetic_order": "none"}, "run_times": {"this_property": ["The learned potential PET-OMat, first guess at the structure, which DFT may not use (12 atoms): 11 s on 4 vCPUs (AMD EPYC).", "The learned potential PET-OMat, screening and relaxations of candidate slabs, 3 runs (at most 112 atoms): from 43 s (1 face) to 4.3 min (17 faces) on 16 vCPUs (AMD EPYC), summing to 5.8 min.", "r²SCAN relaxation in a fixed cell, 3 runs (cell with vacuum): from 45 s to 72 s (both of those: 48 atoms, 20 k-points, 4 steps) on 16 vCPUs (AMD EPYC), summing to 2.8 min.", "r²SCAN single point, 3 runs: from 3.1 min to 10 min (both of those: 12 atoms, 840 k-points) on 4 vCPUs (Intel Xeon), summing to 20 min.", "r²SCAN single point, 3 runs: from 44 s (12 atoms, 768 k-points) to 68 s (48 atoms, 35 k-points, cell with vacuum) on 16 vCPUs, summing to 2.6 min.", "Together these used 4.3 vCPU-hours.", "These runs were for 3 cuts of its faces together."]}}